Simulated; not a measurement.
{"formula": "Cs2Hg2GeBr4", "space_group": "I4/mmm", "property": "Bader charges", "method": {"name": "r²SCAN+rVV10, with Bader's analysis of the density", "program": "our DFT code", "known_error": "In our tests on over 100 crystals, our DFT code's and VASP's mean charges of an element differed by 0.01 e in the median, and by about 0.3 e at most, in perchlorates, where our DFT code's match a calculation with all the electrons."}, "notes": ["A Bader charge is not an oxidation state: in a salt it's usually smaller, and in an alloy it also counts how the atoms share the space.", "Our own script averages the atoms' charges, and gives any maximum of the density on a bond between two like atoms of a non-metal or metalloid to those atoms.", "The values leave out spin–orbit coupling.", "The remaining notes are on the crystal's structure and ground state.", "With spin–orbit coupling a gap in r²SCAN+rVV10 is usually too narrow, so it needn't be nearer the real one than the gap without."], "caution": "The crystal's structure or ground state is in some doubt; see the notes after the results.", "values": {"mean_charges_e": {"Cs": 0.83, "Hg": 0.1, "Ge": 0.82, "Br": -0.67}, "mean_basin_volumes_Å3": {"Cs": 35.7, "Hg": 31.9, "Ge": 17.6, "Br": 35.9}}, "structure": {"cell": {"a": 8.408, "c": 8.385}, "sites": [["Cs", "4d", 0, 0.5, 0.25], ["Hg", "4e", 0, 0, 0.329], ["Ge", "2a", 0, 0, 0], ["Br", "8h", 0.2332, 0.2332, 0]], "relaxed_in": "r²SCAN+rVV10", "starting_structure": "a calculated one from the Alexandria database"}, "ground_state": {"method": "r²SCAN+rVV10", "program": "our DFT code", "energy_above_hull_meV_per_atom": 33, "magnetic_order": "none"}, "notes_on_the_results": {"notes": ["The remaining notes are on the crystal's structure and ground state.", "In r²SCAN+rVV10, a gap as narrow as this crystal's is often half the real one, or less."]}, "run_times": {"this_property": ["Our DFT code, r²SCAN+rVV10 single point with Bader charges (9 atoms, 5×5×5 k-mesh): 35 s on 4 vCPUs (Intel Xeon)."]}}